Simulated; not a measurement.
{"formula": "YSc2AgO", "space_group": "P4/mmm", "property": "electric field gradients and quadrupole couplings", "method": {"name": "r²SCAN", "program": "dft", "known_error": "In our tests on 74 crystals, 83 quadrupole couplings of various elements lay typically 10% from the measured ones, and within 25% four times in five, though small ones can be far off."}, "notes": ["The gradients are for atoms at rest. Vzz is the tensor's principal value of largest size. A coupling is the size of eQVzz/h, for the isotope's tabulated quadrupole moment Q (Stone, IAEA, INDC(NDS)-0833, 2021)."], "caution": "Some of these results are doubtful; see the notes after them.", "values": {"sites": {"Y": {"Vzz_1e21_V_per_m2": null}, "Sc": {"Vzz_1e21_V_per_m2": -1.92, "asymmetry": 0.76, "Vzz_axis": "at right angles to c (towards a neighbouring O)", "isotope": "45Sc", "quadrupole_coupling_size_MHz": 10.2, "highest_NQR_line_MHz": 2.06}, "Ag": {"Vzz_1e21_V_per_m2": -1.72, "asymmetry": 0.0}, "O": {"Vzz_1e21_V_per_m2": -0.52, "asymmetry": 0.0, "isotope": "17O", "quadrupole_coupling_size_MHz": 0.319, "highest_NQR_line_MHz": 0.096}}}, "structure": {"cell": {"a": 4.413, "c": 4.719}, "sites": [["Y", "1a", 0, 0, 0], ["Sc", "2e", 0, 0.5, 0.5], ["Ag", "1c", 0.5, 0.5, 0], ["O", "1b", 0, 0, 0.5]], "relaxed_in": "r²SCAN", "starting_structure": "a calculated one from the Alexandria database"}, "ground_state": {"method": "r²SCAN", "program": "dft", "energy_above_hull_meV_per_atom": 74, "magnetic_order": "none"}, "notes_on_the_results": {"notes": ["In 10²¹ V/m², Vzz comes out as −0.03 (asymmetry 0.00) at Y. That isn't given as a value, since it changes much with the k-points.", "At Ag and O, a coarser mesh of k-points may change the gradient by up to a quarter, or by 0.04 × 10²¹ V/m² where it is small."]}, "run_times": {"this_property": ["r²SCAN single point with electric field gradients, 2 runs (5 atoms): 16 s (2,016 k-points) and 27 s (4,056 k-points) on 4 vCPUs (AMD EPYC)."]}}